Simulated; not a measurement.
{"formula": "PdPtS2", "space_group": "Pmna", "property": "lattice thermal conductivity", "of": {"temperature_K": 300}, "method": {"name": "the phonons' Boltzmann equation with three-phonon, four-phonon and isotope scattering, and wave-like tunnelling between branches, on forces from r²SCAN", "program": "The DFT code, phono3py 4.13 and FourPhonon 1.3, with our own scripts for the force constants", "known_error": "In our test of r²SCAN near 300 K on 44 crystals that are bonded in three dimensions, it lay typically 13% above single crystals' measured values and 50% above polycrystals', and one in ten was off by a factor of 2."}, "notes": ["Pd and Pt are ordered here on sites with like surroundings, over which a real sample may mix them at random. The conductivity is the ordered model's. Scattering by disorder is left out, so the disordered alloy's may be several times lower, above all where it mixes unlike masses.", "The conductivity is a mean over directions, for the perfect lattice as it is at 0 K, whether or not that survives to this temperature.", "The force constants were fitted to the forces in 140 randomly displaced supercells, without the long-range forces of Born charges, for which the crystal's gap in r²SCAN is too narrow.", "The strongest bonds set the cubic forces' share, which says little of a loosely held atom.", "The carriers' medians are weighted by the heat that each mode carries, and that of the free path needn't be the product of the other two. These medians follow whichever modes still carry the heat, so more scattering can raise them.", "Branches are counted from the lowest at each wavevector.", "The phonons' mesh has 1,521 wavevectors, and a listed mode's share of the heat is that of all its equivalent wavevectors together. The modes nearest Γ also stand for the longer waves that the mesh misses, so their shares, and those of the lowest frequencies, depend on the mesh.", "The grains' walls are taken to scatter every phonon. The values by axis within one grain include tunnelling.", "Wavevectors q are in the reciprocal axes of the conventional cell.", "The values leave out spin–orbit coupling.", "The remaining notes are on the crystal's structure and ground state.", "The ground state's two gaps alone don't show whether spin–orbit coupling has inverted the bands."], "caution": "The crystal's structure or ground state is in some doubt; see the notes after the results.", "structure": {"cell": {"a": 6.145, "b": 4.956, "c": 4.927}, "sites": [["Pd", "2a", 0, 0, 0], ["Pt", "2c", 0.5, 0.5, 0], ["S", "4g", 0.25, 0.252, 0.25]], "relaxed_in": "r²SCAN", "starting_structure": "a calculated one, made by putting other elements into a structure from the Materials Project or the Crystallography Open Database and relaxing it with the learned potential PET-OMat"}, "values": {"conductivity_W_per_m_K": 41, "conductivity_by_axis_W_per_m_K": {"a": 39, "b": 40, "c": 43}, "isotopically_pure_conductivity_W_per_m_K": 43, "conductivity_in_100_nm_grains_W_per_m_K": 16, "conductivity_by_axis_within_one_100_nm_grain_W_per_m_K": {"a": 17, "b": 15, "c": 17}, "frequency_below_which_heat_is_carried_in_100_nm_grains_cm-1": {"50%": 76, "90%": 160}, "percent_of_heat_by_the_lowest_three_branches_in_100_nm_grains": 50, "lattice_thermal_diffusivity_mm2_per_s": 21, "isochoric_heat_capacity_MJ_per_m3_K": 1.93, "heat_carriers": {"median_free_path_nm": 160, "median_speed_km_per_s": 2.5, "median_lifetime_ps": 57, "percent_of_heat_capacity_that_carries_half_the_heat": 3.2}, "frequency_below_which_heat_is_carried_cm-1": {"50%": 58, "90%": 112}, "percent_of_heat_by_frequency_cm-1": {"0 to 40": 31, "40 to 60": 22, "60 to 80": 18, "80 to 100": 13, "100 to 120": 8, "120 to 140": 2, "140 to 160": 1, "over 160": 4}, "percent_of_heat_by_branch": {"1": 30, "2": 22, "3": 16, "4": 15, "5": 4, "6": 3, "7 to 24": 10}, "modes_that_carry_the_most_heat": [{"branch": 3, "at": "q = (0, 1/13, 0)", "equivalent_wavevectors": 2, "frequency_cm-1": 21, "speed_km_per_s": 4.0, "lifetime_ps": 700, "percent_of_heat": 1.7}, {"branch": 3, "at": "q = (0, 0, 1/13)", "equivalent_wavevectors": 2, "frequency_cm-1": 21, "speed_km_per_s": 3.9, "lifetime_ps": 660, "percent_of_heat": 1.6}, {"branch": 3, "at": "q = (1/9, 0, 0)", "equivalent_wavevectors": 2, "frequency_cm-1": 35, "speed_km_per_s": 5.8, "lifetime_ps": 180, "percent_of_heat": 1.2}, {"branch": 3, "at": "q = (1/9, 1/13, 0)", "equivalent_wavevectors": 4, "frequency_cm-1": 40, "speed_km_per_s": 5.3, "lifetime_ps": 120, "percent_of_heat": 1.0}, {"branch": 3, "at": "q = (0, 1/13, 1/13)", "equivalent_wavevectors": 4, "frequency_cm-1": 34, "speed_km_per_s": 4.3, "lifetime_ps": 200, "percent_of_heat": 1.0}, {"branch": 2, "at": "q = (1/9, 1/13, 1/13)", "equivalent_wavevectors": 8, "frequency_cm-1": 25, "speed_km_per_s": 2.6, "lifetime_ps": 280, "percent_of_heat": 1.0}, {"branch": 3, "at": "q = (1/9, 1/13, 1/13)", "equivalent_wavevectors": 8, "frequency_cm-1": 46, "speed_km_per_s": 4.8, "lifetime_ps": 74, "percent_of_heat": 0.9}, {"branch": 3, "at": "q = (1/9, 0, 1/13)", "equivalent_wavevectors": 4, "frequency_cm-1": 40, "speed_km_per_s": 5.3, "lifetime_ps": 100, "percent_of_heat": 0.9}], "heat_capacity_weighted_anharmonic_linewidth_percent_of_frequency": 0.31, "cubic_forces_at_classical_thermal_displacements_percent_of_harmonic": 15, "four_phonon_percent_of_heat_carrying_phonons_scattering": 13, "tunnelling_percent_of_conductivity": 0}, "ground_state": {"method": "r²SCAN", "program": "dft", "energy_above_hull_meV_per_atom": 2, "magnetic_order": "none"}, "notes_on_the_results": {"notes": ["The conductivity would be 17% higher without four-phonon scattering, and 3% lower in the relaxation-time approximation.", "Our own correction for the longest sound waves, which phono3py's mesh samples poorly, gives 6% of the conductivity.", "By the fitted force constants, the lowest optical mode at Γ is 46 cm⁻¹, with 54% of its kinetic energy on Pd and 46% on Pt; and the lowest mode of the waves that double the cell, at q = (1/2, 0, 0), is 36 cm⁻¹, with 49% of its kinetic energy on Pt, 26% on Pd and 26% on S. Under 40 cm⁻¹ the fit can be off by tens of cm⁻¹, and can hide a weak instability. A mode can be low because its atoms are heavy, so these shares needn't show which atom is held most loosely.", "A separate calculation of its harmonic spectrum, by frozen waves, found no imaginary mode at its own wavevectors.", "The remaining notes are on the crystal's structure and ground state.", "In r²SCAN, a gap as narrow as this crystal's is often half the real one, or less."]}, "run_times": {"this_property": ["Drawing of randomly displaced supercells: 1 s on 4 vCPUs (AMD EPYC).", "r²SCAN single point, 144 runs: from 8 s (40 atoms, 20 k-points) to 94 s (40 atoms, 80 k-points) on 16 vCPUs, summing to 48 min.", "phono3py and FourPhonon, phonon Boltzmann transport with three-phonon scattering and randomly sampled four-phonon processes, after a fit of force constants to given forces (8 atoms, 1,521 three-phonon q-points): 6.5 min on 16 vCPUs (AMD EPYC).", "Together these used 14 vCPU-hours."]}}